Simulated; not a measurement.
{"formula": "Ti2Pd2AlSb", "space_group": "I-42d", "property": "point defect", "of": {"defect": "N on Sb's site"}, "method": {"name": "r²SCAN supercell at one k-point, searched from several starting structures in PBEsol, corrected for its size, and set against HSE06's band edges", "program": "VASP 6.6.1, with our DFT code for the band edges and the permittivity, and pydefect 0.10.1 for the correction"}, "notes": ["Charges from +2 to −4 were calculated, in a supercell of 60 atoms whose images lie 11.4 Å apart. There, at one mean-value k-point, away from Γ, VASP relaxed 33 defect structures with PBEsol, and then, with r²SCAN, the best at each charge that the defect held. A relaxation stops, often at its first step in the second functional, once it is predicted to gain under 4 meV more in the first or 8 meV in the second, and that gain is counted. One that runs out of steps may have up to 50 meV left. The size correction (after Kumagai and Oba) uses a static permittivity of 27 to 28 by axis.", "The remaining notes are on the crystal's structure and ground state.", "In an intermetallic compound, boride, carbide or silicide of a transition metal, the gap in r²SCAN can be too wide as well as too narrow."], "caution": "Some of these results are doubtful; see the notes after them.", "structure": {"cell": {"a": 6.075, "c": 12.145}, "sites": [["Ti", "8c", 0, 0, 0.2448], ["Pd", "8d", 0.2383, 0.25, 0.125], ["Al", "4a", 0, 0, 0], ["Sb", "4b", 0, 0, 0.5]], "relaxed_in": "r²SCAN", "starting_structure": "a calculated one from the Open Quantum Materials Database"}, "values": {"host_band_gap_eV": 0.86, "stable_charges": [0, -1], "further_charges_may_be_stable": true, "transition_levels": [{"charges": "0/-1", "above_valence_band_eV": 0.62, "below_conduction_band_eV": 0.25}], "formation_energy_with_fermi_level_at_valence_band_top_eV": {"+2": 5.87, "0": 5.87, "-1": 6.49, "-3": 8.23, "-4": 9.28}, "formation_energy_with_fermi_level_in_mid_gap_eV": 5.87, "growth_for_these_energies": {"favours_the_defect": "most", "chemical_potentials_from_elements_at_0_K_eV": {"N": -3.46, "Sb": -0.69}, "in_equilibrium_with": ["the phases into which the crystal would decompose, in its place", "solid PdAl from the Materials Project", "solid Pd₂TiAl from the Materials Project", "solid Ti₁₀PdSb₅ (structure by analogy)", "solid Ti₃Pd₄Sb₄ from OQMD", "solid Ti₆N₅ from Alexandria"]}, "unpaired_electrons": {"0": 0, "-1": 1}, "capture_of_a_carrier": {"charge_before": -1, "captures": "hole", "zero_phonon_line_eV": 0.62, "relaxation_energy_eV": 0.04, "mean_phonon_energy_meV": null, "huang_rhys_factor": null, "classical_barrier_to_nonradiative_capture_eV": null, "emission_peak_if_radiative_eV": 0.58, "emission_width_at_300_K_eV": 0.11}}, "ground_state": {"method": "r²SCAN", "program": "our DFT code", "energy_above_hull_meV_per_atom": 59, "magnetic_order": "none"}, "notes_on_the_results": {"notes": ["Aligned by the mean electrostatic potential, HSE06's valence-band top lies 0.18 eV below r²SCAN's, and its conduction-band bottom level with r²SCAN's, whose gap is 0.68 eV with the supercell's settings. These values leave out spin–orbit coupling, which narrows the ground state's gap by 0.03 eV. Unless it is said below, a deep level stays put while those edges move, so its depth changes by that edge's shift.", "No positive state was found to be stable in the gap (though +2 misses by under 0.01 eV).", "At a charge of 0, it has 2 Ti at 1.93 Å, 1 Pd at 2.02 Å and 1 Al at 2.03 Å, where Sb had 4 Pd at 2.67 Å and 6 Ti at 3.04 to 3.10 Å (of which 4 Ti are now 3.78 to 4.96 Å away and 3 Pd are now 3.45 to 4.67 Å away), and lies 2.3 Å off the site. At a charge of −1, with one unpaired electron and 61% of the atoms' spin on four Ti, it has 2 Ti at 1.92 Å, 1 Pd at 2.02 Å and 1 Al at 2.02 Å, where Sb had 4 Pd at 2.67 Å and 6 Ti at 3.04 to 3.10 Å (of which 4 Ti are now 3.78 to 4.93 Å away and 3 Pd are now 3.46 to 4.70 Å away), and lies 2.3 Å off the site.", "At a charge of −4 it or the atoms near it can rearrange, but the best such structure that was found misses being stable by 0.20 eV where it comes nearest: it has 3 Ti at 1.89 to 2.02 Å and 1 Pd at 2.20 Å, where Sb had 4 Pd at 2.67 Å and 6 Ti at 3.04 to 3.10 Å (of which 3 Ti are now 3.76 to 4.41 Å away and 3 Pd are now 3.07 to 4.09 Å away), and lies 1.6 Å off the site, and one Ti atom has moved 1.1 Å towards the defect's site.", "These energies put the crystal 59 meV per atom above its competing phases of other formulas, so it is taken as level with them, which narrows the chemical potentials' range or fixes them.", "At a charge of −1 the defect can capture a hole from the valence-band top, which frees 0.62 eV. The atoms then move, by 1.1 amu^½ Å in mass-weighted distance, and give 0.04 eV to phonons, so the emission peaks at 0.58 eV. They relax too little within the cell for the phonons' energy to be told from noise, but by a classical estimate the band is 0.11 eV wide at half its height at 300 K. As it came, that energy is 29 meV, for a Huang–Rhys factor of 1.4, which is only for information. The two states' parabolas cross 2.1 eV up, which is the classical barrier to capture without light. Any error in HSE06's gap passes into these energies. With so little relaxation the barrier can't be told from noise either. In our tests in GaN, this method's emission peaks were 0.15 to 0.9 eV too low.", "These further numbers aren't settled. States at a charge of +1 and −2 aren't counted, since a carrier is too loosely held for this method to be trusted on its energy. If they are counted, then by r²SCAN's own states, at +2, +1, 0, −1, −2, −3 and −4, (+1/0) lies 0.08 eV above the valence-band top, and (−1/−2) lies 0.02 eV below the conduction-band bottom. A carrier in a wide orbital is counted from its band edge there, and moves with it from r²SCAN to HSE06. The energy of so spread an electron depends on the cell. At its one k-point, the perfect crystal's lowest empty level lies 0.15 eV above the conduction-band bottom. The energy of so spread a hole depends on the cell. At its one k-point, the perfect crystal's highest filled level lies 0.08 eV below the valence-band top.", "N₂ is taken as no richer than at 1000 K and 1 bar, and all else is at 0 K. No growth is in equilibrium with so unstable a crystal. Its own atoms' chemical potentials are on average 0.06 eV higher than those that are used, and one element's may be many times that, which would shift the formation energies, but not the levels.", "At a charge of +2, where it isn't stable, the last carriers may be the band's own, which only so small a cell holds near the defect. The size correction reaches 1.7 eV, so the energy at a charge of −4 is less sure. At a charge of 0 and −1 it has moved so far that it is really an interstitial beside a vacancy. An electron that might trap itself beside it wasn't sought. Only the nearest neighbours are listed, so longer bonds may be left out."], "on_the_method": {"known_error": "This sort of defect wasn't checked systematically, but donors' levels deeper than 0.1 eV were 0.4 eV from measured ones on average, and anion vacancies' 0.6 eV; formation energies were 0.5 eV off for Schottky and Frenkel pairs, nearly all in halides, and a like calculation of neutral oxygen vacancies was 0.8 eV off."}}, "run_times": {"this_property": ["Our DFT code, r²SCAN single point (12 atoms, 75 k-points): 6 s on 4 vCPUs (AMD EPYC).", "Our DFT code, HSE06 single point with band energies (12 atoms, 75 k-points, bands at 2 k-points): 3.9 min on 16 vCPUs (Intel Xeon).", "Our DFT code, r²SCAN single point with band energies (12 atoms, 75 k-points, bands at 4 k-points): 15 s on 4 vCPUs (Intel Xeon).", "Our DFT code, r²SCAN DFPT Γ-point phonons, permittivity and Born charges with their ground state (12 atoms, 200 k-points, further k-points of its own for the field's response): 2.5 min on 16 vCPUs (Intel Xeon).", "pydefect, finite-size charge corrections, 40 runs: 1 to 3 s each on 4 vCPUs (AMD EPYC), summing to 91 s.", "Its runs, timed or not, include those on the perfect crystal, and any on an element, but not those behind its hull of competing phases."]}}